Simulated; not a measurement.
{"formula": "SrLaCuTe3", "space_group": "Pnma", "property": "relaxed structure and formation energy", "method": {"name": "r²SCAN+rVV10", "program": "dft"}, "notes": ["A learned potential took the relaxation's first steps, and DFT finished it. No distortion of lower symmetry was looked for, except any that an order of spins or orbitals brings, so the crystal may be unstable against one.", "The values with spin–orbit coupling rest on a further run, with no atom moved. All the others leave it out.", "The hull is built from a list of measured and predicted phases of these elements, in the same method. Most of those were relaxed by a learned potential and then loosely by DFT, which in a few left the potential's cell as it was.", "In our tests the cohesive energies of 22 transition metals missed by 0.4 eV per atom on average, and a compound carries its elements' errors in proportion.", "A label such as Te1 counts that element's sites, in the structure's order.", "The formation energy is relative to fcc Sr (ferromagnetic in r²SCAN+rVV10, unlike the real metal; the moments lower that metal by about 8 meV per Sr atom), double hcp La, fcc Cu and trigonal Te.", "Our list of phases has no other structure of this formula, so none was compared.", "r²SCAN+rVV10 puts Cu's and Ag's filled d levels too high, so such a compound's gap is typically 0.6 to 1.1 eV too narrow, and can close.", "With spin–orbit coupling a gap in r²SCAN+rVV10 is usually too narrow, so it needn't be nearer the real one than the gap without."], "caution": "Some of these results are doubtful; see the notes after them.", "structure": {"cell": {"a": 11.88, "b": 4.427, "c": 14.418}, "sites": [["Sr", "4c", 0.2165, 0.25, -0.0004], ["La", "4c", 0.4812, 0.25, 0.2375], ["Cu", "4c", 0.2639, 0.25, 0.7201], ["Te", "4c", 0.102, 0.25, 0.5962], ["Te", "4c", 0.2376, 0.25, 0.3274], ["Te", "4c", 0.4458, 0.25, 0.6129]], "relaxed_in": "r²SCAN+rVV10", "before_relaxation": {"source": "a calculated one from the Open Quantum Materials Database", "space_group": "Pnma", "cell": {"a": 11.899, "b": 4.458, "c": 14.499}, "sites": [["Sr", "4c", 0.2205, 0.25, 0.0018], ["La", "4c", 0.4813, 0.25, 0.2394], ["Cu", "4c", 0.265, 0.25, 0.7215], ["Te", "4c", 0.0982, 0.25, 0.5984], ["Te", "4c", 0.2371, 0.25, 0.3291], ["Te", "4c", 0.4459, 0.25, 0.6117]]}}, "values": {"formation_energy_eV_per_atom": -1.464, "energy_above_hull_meV_per_atom": 37, "cohesive_energy_eV_per_atom": 4.43, "band_gap_eV": 1.04, "gap_is_direct": true, "least_direct_gap_eV": 1.04, "density_g_per_cm3": 5.89, "volume_Å3_per_atom": 31.59, "magnetic_order": "none", "formation_energy_with_spin_orbit_eV_per_atom": -1.457, "band_gap_with_spin_orbit_eV": 0.87, "least_direct_gap_with_spin_orbit_eV": 0.87, "dimensions_of_bonding": 3, "is_polar": false, "nearest_neighbours_Å": {"Cu–Te": 2.62, "La–Te": 3.17, "Sr–Te": 3.36}, "neighbours": {"Sr": "7 Te at 3.36 to 3.60 Å", "La": "6 Te (3 at 3.17, 1 at 3.19 and 2 at 3.21 Å) [LaTe₆ octahedron, angles 87 to 96°]", "Cu": "4 Te (1 at 2.62, 1 at 2.66 and 2 at 2.70 Å) [CuTe₄ tetrahedron, angles 102 to 113°]", "Te1": "1 Cu at 2.62 Å, 2 La at 3.17 Å and 2 Sr at 3.39 Å", "Te2": "2 Cu at 2.70 Å (110° apart), 2 La at 3.17 and 3.19 Å and 2 Sr at 3.37 Å", "Te3": "1 Cu at 2.66 Å, 2 La at 3.21 Å and 3 Sr (2 at 3.36 and 1 at 3.60 Å)"}, "shortest_distances_of_other_pairs_Å": {"La–Cu": 3.67, "Sr–Cu": 3.88}, "lowest_mixture_of_other_formulas": [{"formula": "LaTe2", "space_group": "P4bm", "share_of_atoms": 0.5, "formation_energy_eV_per_atom": -1.642, "structure_is_from": "the Materials Project"}, {"formula": "SrTe", "space_group": "Fm-3m", "share_of_atoms": 0.333, "formation_energy_eV_per_atom": -2.04, "structure_is_from": "the Materials Project"}, {"formula": "Cu", "share_of_atoms": 0.167}], "energy_above_that_mixture_meV_per_atom": 37}, "notes_on_the_results": {"notes": ["Through its 7 Te, Sr shares faces with 2 Sr, edges with 2 Sr, 4 La and 3 Cu, and corners with 6 La and 3 Cu. Through its 6 Te, La shares edges with 4 Sr, 2 La and 4 Cu, and corners with 6 Sr and 2 La (La–Te–La 139°). Through its 4 Te, Cu shares edges with 3 Sr and 4 La, and corners with 3 Sr and 2 Cu (Cu–Te–Cu 110°).", "No moments survive from a start with parallel spins.", "The band gap is direct, at Γ.", "Its band edges weren't searched for again with spin–orbit coupling, so its gap with that may be too wide."], "on_the_method": {"known_error": "On compounds with a large volume per atom in our tests, it missed measured formation enthalpies by 0.06 eV per atom and volumes by 1.7% on average. Its competing phases and elements may have used any of our builds. Put on one zero, their energies agreed within 0.13 meV per atom in nine of ten, but about one magnetic run in fifty ended in another state."}}, "run_times": {"relaxation_and_ground_state": ["The learned potential PET-MAD, first guess at the structure, which DFT may not use (24 atoms): 18 s on 4 vCPUs (AMD EPYC).", "r²SCAN+rVV10 single point, 2 runs (24 atoms, 12 k-points): 29 s and 57 s (spin-polarised) on 4 vCPUs (Intel Xeon).", "r²SCAN+rVV10 single point (24 atoms, 60 k-points): 31 s on 16 vCPUs (Intel Xeon).", "r²SCAN+rVV10 relaxation (24 atoms, 12 k-points, 6 steps): 38 s on 16 vCPUs (Intel Xeon).", "r²SCAN+rVV10 single point with band energies (24 atoms, 12 k-points, bands at 45 k-points): 55 s on 16 vCPUs (Intel Xeon).", "r²SCAN+rVV10 single point with band energies (24 atoms, 12 k-points, bands at 4 k-points): 40 s on 4 vCPUs (Intel Xeon).", "r²SCAN+rVV10+SOC single point with band energies (24 atoms, 12 k-points, bands at 10 k-points): 55 s on 16 vCPUs (Intel Xeon).", "Together these used 57 vCPU-minutes."]}}